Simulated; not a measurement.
{"formula": "Rh2AsTe", "space_group": "P4mm", "property": "Bader charges", "method": {"name": "r²SCAN+rVV10, with Bader's analysis of the density", "program": "our DFT code", "known_error": "In our tests on over 100 crystals, our DFT code's and VASP's mean charges of an element differed by 0.01 e in the median, and by about 0.3 e at most, in perchlorates, where our DFT code's match a calculation with all the electrons."}, "notes": ["A Bader charge is not an oxidation state: in a salt it's usually smaller, and in an alloy it also counts how the atoms share the space.", "Our own script averages the atoms' charges, and gives any maximum of the density on a bond between two like atoms of a non-metal or metalloid to those atoms.", "Electrons between the atoms, as in an electride, count as an atom's unless the density has a maximum there.", "The values leave out spin–orbit coupling."], "values": {"mean_charges_e": {"Rh": -0.2, "As": 0.12, "Te": 0.28}, "mean_basin_volumes_Å3": {"Rh": 18.2, "As": 22.3, "Te": 28.4}}, "structure": {"cell": {"a": 3.968, "c": 5.529}, "sites": [["Rh", "2c", 0.5, 0, 0], ["As", "1a", 0, 0, 0.2456], ["Te", "1b", 0.5, 0.5, 0.7028]], "relaxed_in": "r²SCAN+rVV10", "starting_structure": "a calculated one from the Alexandria database"}, "ground_state": {"method": "r²SCAN+rVV10", "program": "our DFT code", "energy_above_hull_meV_per_atom": 149, "magnetic_order": "none"}, "run_times": {"this_property": ["Our DFT code, r²SCAN+rVV10 single point with Bader charges (4 atoms, 2,304 k-points): 41 s on 4 vCPUs (Intel Xeon)."]}}